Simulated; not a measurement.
{"formula": "HfNi2Al5", "space_group": "I4/mmm", "property": "optical response and colour of a metal", "method": {"name": "r²SCAN", "program": "dft", "known_error": "In our tests on 21 metals, its reflectance near 633 nm missed the measured one by 4 percentage points in the median, but by 19 to 28 in copper, TiN and AuAl₂, and in an earlier test by 38 in VN."}, "notes": ["The spectrum is that of independent particles, without local fields or spin–orbit coupling. The free electrons' damping isn't calculated, but taken as 0.1 eV. The transitions between bands are smeared by 0.1 eV, and their lifetimes, which would smooth peaks and dips, are left out.", "A reflectance is a flat surface's at normal incidence, and the colour is that of its mirror reflection in daylight. They and ε are means over polarisations. The film is free-standing and has that mean ε, and the sunlight is AM1.5G. The sphere is far smaller than the wavelength, and a value for a range is a mean over photon energy. The dip is the lowest clear local minimum from 390 to 750 nm, and its place is only rough.", "The lowest plasmon is taken as the first energy at which ε₁ rises through zero with an ε₂ under 2, or under 5 if that zero is sharp. The strongest peak of energy loss can lie far higher. Over 8 eV ε₁ often grazes zero, so the plasmon can be many eV wide, and another zero could have counted. Its energy hasn't been tested against measurement."], "structure": {"cell": {"a": 3.98, "c": 14.418}, "sites": [["Hf", "2a", 0, 0, 0], ["Ni", "4e", 0, 0, 0.2403], ["Al", "2b", 0, 0, 0.5], ["Al", "8g", 0, 0.5, 0.1474]], "relaxed_in": "r²SCAN", "starting_structure": "a calculated one from the Materials Project"}, "values": {"unscreened_plasma_energy_of_free_electrons_eV": 4.3, "least_unscreened_plasma_energy_over_polarisations_eV": 2.93, "polarisation_of_plasmon_and_onset": "across c", "lowest_plasmon_eV": 17.35, "interband_onset_eV": null, "reflectance_percent": {"450 nm": 47, "550 nm": 51, "633 nm": 52, "650 nm": 53}, "permittivity_at_633_nm": {"ε1": 2.7, "ε2": 21}, "dip_in_reflectance": {"wavelength_nm": 470, "reflectance_percent": 46}, "interband_ε2": {"0.5 eV": 33, "0.75 eV": 34, "1 eV": 35, "1.25 eV": 26, "1.5 eV": 26, "2 eV": 20, "3 eV": 19, "5 eV": 11}, "colour_CIELAB": {"L*": 76, "a*": 0, "b*": 3, "C*": 3}, "sunlight_absorbed_by_an_opaque_piece_percent": 44, "daylight_through_a_10_nm_film_percent": 23, "width_of_hyperbolic_range_eV": 0.0, "absorption_of_a_small_sphere_in_water_um2_per_um3": {"400 to 700 nm": 12, "700 to 1350 nm": 5.0}, "mean_interband_ε2_from_800_to_2500_nm": 31}, "ground_state": {"method": "r²SCAN", "program": "dft", "energy_above_hull_meV_per_atom": 13, "magnetic_order": "none"}, "notes_on_the_results": {"notes": ["The free electrons' plasma energy is 4.30 eV (4.8 across c and 2.9 along c). The plasmon is given for light polarised across c, where the crystal conducts best. That polarisation's ε₁ first rises through zero at 1.46 eV, but with an ε₂ of 22 that is too damped to count as a plasmon. The lowest zero that is sharp, or has little loss, is the plasmon at 17.35 eV.", "For light polarised across c, the ε₂ of the transitions between bands is already over 1 at 0.3 eV, the lowest energy that is looked at, so no onset is given. A clear window, in which it stays under 1 just above the plasmon, is looked for only where the plasmon lies under 5 eV.", "At 633 nm, depending on the polarisation, it reflects 51% across c and 55% along c, a contrast of 4 points.", "The absorption of a small sphere of it in water has no strong, clear peak between 0.5 and 5 eV, but rises to 50 μm² per μm³ by 5 eV. The sphere's plasmon needs ε₁ near −3.5 and a small ε₂.", "From 0.35 eV to 1.45 eV, ε₁ is negative for one polarisation and positive for another, and that is the widest of several such stretches. But to count as hyperbolic it has to be larger in size than ε₂ in both, and no such range is 0.05 eV wide. Within that stretch it comes nearest at 0.71 eV, where ε is −10 + 36i across c and 12 + 43i along c."]}, "run_times": {"this_property": ["r²SCAN single point with independent-particle optics (8 atoms, 512 k-points, 91 bands, k·p interpolation between the k-points): 62 s on 4 vCPUs (AMD EPYC)."]}}